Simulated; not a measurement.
{"formula": "Al4CON2", "space_group": "I-42m", "property": "dielectric response", "method": {"name": "r²SCAN perturbation theory, at 0 K", "program": "dft", "known_error": "In our tests against measurements, in r²SCAN, electronic permittivities of main-group and closed-shell compounds were typically 4% too high (65 crystals), and static ones under 20 were 4% off (85, mostly measured at room temperature)."}, "notes": ["The indices and the reflectance, at normal incidence, hold well below the gap and above the vibrations, and the polarisability is by Clausius and Mossotti's relation. A single permittivity is a mean over directions, and the single index and the reflectance follow from the mean electronic permittivity. The principal indices are listed lowest first, and the birefringence is their spread.", "Tensors have x along a and y in the plane of a and b, and a Born tensor is that of the atom at its site's listed position, with a row for each direction of the field.", "The listed frequencies are harmonic, at Γ and transverse, with each degenerate set given once. Stability away from Γ wasn't calculated.", "The static permittivity is for a cell that keeps its shape, so it leaves out any part from a piezoelectric strain.", "The remaining notes are on the crystal's structure and ground state.", "The gap in r²SCAN is typically 20 to 30% too narrow, by our tests."], "structure": {"cell": {"a": 4.391, "c": 8.96}, "sites": [["Al", "8i", 0.2441, 0.2441, 0.1277], ["C", "2a", 0, 0, 0], ["O", "2b", 0, 0, 0.5], ["N", "4d", 0, 0.5, 0.25]], "relaxed_in": "r²SCAN", "starting_structure": "a calculated one from the Alexandria database"}, "values": {"static_permittivity": 9.18, "electronic_permittivity": 4.62, "ionic_permittivity": 4.56, "refractive_index": 2.15, "principal_refractive_indices": [2.14, 2.155, 2.155], "birefringence": 0.014, "reflectance_below_the_gap": 0.133, "electronic_polarisability_Å3_per_formula_unit": 11.3, "static_permittivity_tensor": [[9.25, 0, 0], [0, 9.25, 0], [0, 0, 9.06]], "electronic_permittivity_tensor": [[4.64, 0, 0], [0, 4.64, 0], [0, 0, 4.58]], "born_charges_e": [{"site": "Al", "mean": 2.56, "tensor": [[2.56, -0.02, 0.13], [-0.02, 2.56, 0.13], [0.2, 0.2, 2.56]]}, {"site": "C", "mean": -2.54, "tensor": [[-2.5, 0, 0], [0, -2.5, 0], [0, 0, -2.62]]}, {"site": "O", "mean": -2.5, "tensor": [[-2.56, 0, 0], [0, -2.56, 0], [0, 0, -2.39]]}, {"site": "N", "mean": -2.6, "tensor": [[-2.6, -0.06, 0], [0.06, -2.6, 0], [0, 0, -2.61]]}], "infrared_active_frequencies_cm-1": [316, 347, 393, 449, 477, 647, 673, 680, 797, 838], "permittivity_that_each_adds": [0.06, 0.26, 0.22, 0.45, 0.91, 1.47, 0.03, 0.64, 0.35, 0.18], "other_optical_frequencies_cm-1": [404, 478, 498, 589, 655], "highest_polar_longitudinal_frequency_cm-1": 945}, "ground_state": {"method": "r²SCAN", "program": "dft", "energy_above_hull_meV_per_atom": 72, "magnetic_order": "none"}, "notes_on_the_results": {"notes": ["Of the 4.56 that the ions add to the mean permittivity, 1.47 comes from the vibration at 647 cm⁻¹ (kinetic energy 74% N and 26% Al), 0.91 from that at 477 cm⁻¹ (86% O and 13% Al) and 0.64 from that at 680 cm⁻¹ (79% N and 19% Al). The lowest vibration that adds 0.1 or more is at 347 cm⁻¹ (84% Al), and adds 0.26. The polar vibrations' mean frequency, weighted by what each adds and taken over inverse squares, is 537 cm⁻¹.", "The lowest optical vibration's kinetic energy is 89% Al, and the highest one's 83% C and 14% Al."]}, "run_times": {"this_property": ["r²SCAN DFPT Γ-point phonons, permittivity and Born charges with their ground state (8 atoms, 128 k-points, further k-points of its own for the field's response): 17 s on 4 vCPUs (AMD EPYC)."]}}